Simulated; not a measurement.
{"formula": "InI", "space_group": "Cmcm", "property": "relaxed structure and ground state", "method": {"name": "r²SCANh", "program": "dft", "in_general": "The crystal is relaxed with density functional theory in a plane-wave PAW code, using r²SCANh, a hybrid of r²SCAN with a tenth of exact exchange, with spin. DFT starts from a learned potential's guess (PET-MAD or PET-OMat) where that lies near the starting structure, and from the starting structure too where the guess goes far. A few collinear magnetic orders are tried wherever a moment survives, and the relaxation keeps the starting symmetry unless such an order lowers it. All this is at 0 K, for perfectly ordered crystals, without zero-point energy, spin–orbit coupling, a Hubbard U or long-range dispersion forces. Here r²SCAN relaxes each crystal first and searches its magnetic orders. r²SCANh then relaxes it again on a coarser k-mesh, and its energy is corrected to the usual mesh by the change that r²SCAN shows between the two. That leaves an error of about 2 meV per atom in an insulator, and up to 20 in a metal. Where both functionals give a crystal no moments and a gap of over 0.15 eV, and r²SCAN shows that the coarser mesh displaces its structure, that is corrected in the same way.", "caveats": ["Spin–orbit coupling, which is left out, may narrow this gap. In our tests on 207 iodides, pooled over methods from PBE and r²SCAN to hybrids and G₀W₀, it took 0.2 eV off the gap in the median, and up to 0.5."]}, "values": {"volume_Å3_per_atom": 37.99, "density_g_per_cm3": 5.28, "formation_energy_eV_per_atom": -0.565, "band_gap_eV": 1.94, "least_direct_gap_eV": 2.04, "magnetic_order": "none"}, "structure": {"cell": {"a": 4.882, "b": 12.898, "c": 4.827}, "sites": [["In", "4c", 0, 0.1043, 0.25], ["I", "4c", 0, 0.353, 0.25]], "relaxed_in": "r²SCANh", "starting_structure": "a measured one from the Crystallography Open Database", "before_relaxation": {"space_group": "Cmcm", "cell": {"a": 4.763, "b": 12.781, "c": 4.909}, "sites": [["In", "4c", 0, 0.1014, 0.25], ["I", "4c", 0, 0.3557, 0.25]]}}, "measured": ["Measured at an unlisted temperature: a = 4.763 Å, b = 12.781 Å and c = 4.909 Å (Meyer and Staffel, Zeitschrift für anorganische und allgemeine Chemie 574, 114, 1989; COD 1541230). The relaxed volume is 1.7% larger. In the measured cell, the relaxed fractional coordinates put every atom within 0.04 Å of its measured place."], "notes_on_the_results": {"notes": ["Relaxed InI: space group Cmcm, 4 atoms in the primitive cell, 37.99 Å³ per atom, 5.28 g/cm³", "Neighbours: In has 5 I (1 at 3.21 and 4 at 3.48 Å) and 2 In at 3.61 Å [2 more I at 4.06 Å]. I has 5 In (1 at 3.21 and 4 at 3.48 Å).", "Formation energy: −0.565 eV per atom, from tetragonal In (space group I4/mmm) and solid I₂ (space group Cmce).", "Magnetism: no moments.", "r²SCAN had relaxed the crystal to 37.83 Å³ per atom.", "Band gap (r²SCANh): 1.94 eV, indirect, from a point near k = (0.42, 1, 0) to a point near k = (0, 1, 0.33). The least direct gap is 2.04 eV, at a point near k = (0, 1, 0.33). Spin–orbit coupling, which is left out, may narrow this gap. In our tests on 207 iodides, pooled over methods from PBE and r²SCAN to hybrids and G₀W₀, it took 0.2 eV off the gap in the median, and up to 0.5. On this structure r²SCAN's gap is 1.56 eV, and its least direct gap is 1.65 eV. Here k is in the reciprocal axes of the conventional cell."]}, "run_times": {"this_calculation": ["r²SCAN single point, 5 runs (4 atoms): from 3 s (36 k-points) to 17 s (256 k-points) on 4 vCPUs (Intel Xeon), summing to 47 s.", "r²SCAN relaxation, 4 runs (4 atoms): from 25 s (75 k-points, 10 steps) to 2.4 min (256 k-points, 8 steps) on 4 vCPUs (Intel Xeon), summing to 4.8 min.", "r²SCANh relaxation (4 atoms, 36 k-points, 6 steps): 42 s on 16 vCPUs (Intel Xeon).", "r²SCANh single point (4 atoms, 36 k-points): 10 s on 16 vCPUs (Intel Xeon).", "r²SCAN single point with band energies, 3 runs (4 atoms, 75 k-points): from 4 s (bands at 8 k-points) to 15 s (bands at 98 k-points) on 4 vCPUs (Intel Xeon), summing to 24 s.", "r²SCANh single point with band energies (4 atoms, 75 k-points, bands at 6 k-points): 85 s on 16 vCPUs (Intel Xeon).", "Together these used 60 vCPU-minutes."]}}